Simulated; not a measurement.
{"what": "The passage of one Li atom through monolayer 1H-TaS₂ with no defect.", "series": ["Metals through monolayer 1H-TaS₂ with no defect (the metal changes)", "Li through openings in monolayer 1H-TaS₂ (the opening changes)", "Li through sheets with no defect (the sheet changes)"], "method": "Plane-wave PAW DFT in our DFT code, with a smooth cutoff about 330 eV, Gaussian smearing of 0.1 eV, a dipole correction and a search for lower electronic states at each minimum and top. Structures, and every value that names no other method, are from rev-vdW-DF2 on a shifted 2×2 k-mesh, at its own lattice constant. The values of r²SCAN+rVV10, RPBE are single points at those structures, and not their own minima or saddles. RPBE has no dispersion. In our tests r²SCAN+rVV10 made cells of this sheet magnetic with no guest, which is probably false and makes that method's values noisy. Each value under energies includes the change that rev-vdW-DF2 gave on a shifted 4×4 k-mesh. The periodic cell is neutral, with one guest, and the sheet free-standing, with no substrate, metal film or field. Energies are static, with no zero-point or thermal terms, and with collinear spin and no spin–orbit coupling.", "search": "The learned potential PET-MAD-S 1.6 proposed the structures: it dropped the atom on up to ten spots of each face (or of one, where they're alike) and put it at 16 random places in the sheet, all within 2.5 Å of the cell's middle, and relaxed 11 ways through, of which 3 had their minima relaxed in DFT. The minima and tops given here were then relaxed in rev-vdW-DF2, with every atom free and the cell fixed, the tops by a climbing elastic band. The atom was also dropped on any of the usual sites that those lacked in rev-vdW-DF2 itself. The path is the lowest over all those hops, which may be joined through copies by symmetry. Hops that looked far lower than the highest weren't climbed. No path was tried on which the atom stays behind in place of one of the sheet's, so a lower route may exist. The landings and the path were chosen on the coarser k-mesh. In choosing the deepest minimum, one more within 0.15 eV of the lowest was also compared on the finer one.", "lab_check": "The barriers are unchecked, as we found no measured one for a metal's passage through a known opening. Against related measurements, mostly on supported sheets or bulk crystals, r²SCAN+rVV10 missed two of our marks. Taking a top under the free atom's energy plus 0.3 eV as passable, it gave 4 of 5 reported outcomes (3 of them inferred with DFT's help), but not the only one that was blocked, Au at bilayer silica. For K on graphene it gave a binding 46% (0.46 eV) stronger, and a height just over 7% lower, than those on graphite, against marks of 25% and 7%. It met our marks on 6 bond lengths in graphene's holes (1.2% off on average; 4 are EXAFS fits of N-doped carbon powders) and on adatoms' sites and magnetism (5 of 6 right, but not Co's site).", "known_errors": "The search can miss a lower path or minimum. A second one, with other random starts and twice the effort, moved 5 of 58 random cases' barriers by over 0.1 eV: one down by 0.4 eV (53%), and four up by 8 to 14%. Another learned potential led DFT to a barrier over 0.1 eV lower in 2 of 27 (by 4 to 5%), and to such a deeper minimum in 1 of 28 (by 7% of its binding). Cells about twice as large moved 10 barriers by 0.05 eV on average (1.5% of their mean, but 45% of the smallest), and their binding energies by up to 7%, though the cases that depend most on the k-mesh weren't among them. In 4 cases VASP, on the same structures, differed by up to 0.02 eV in the barrier (at most 8%) and up to 0.13 eV in the binding energy (29% of that one).", "definitions": "A minimum counts if the guest has pulled none of the sheet's atoms from its place, or else only where no other was found. A landing is the lowest such one that an atom dropped from that side relaxed into, which can lie within the sheet, or at which the proposed paths stopped at over 2.1 Å from the middle on that side, if the way from there has the same top. A barrier is the path's top over that landing, so it leaves out the energy to get away again afterwards. The binding energy is the free atom's and the empty sheet's, less that of the deepest minimum that counts, which needn't lie on the path. A height is over the sheet's middle plane, as that lies about the atom. The solid metal is bcc Li.", "empty_sheet": {"cell": "Ta16S32", "unstrained_lattice_constant_A": 3.325, "faces_are_alike": true, "widest_straight_channel_radius_to_the_nuclei_A": 1.92, "cell_moment_muB": {"rev-vdW-DF2": 0.0, "r²SCAN+rVV10": 0.02, "RPBE": 0.05}, "work_function_of_the_upper_face_eV": 6.12}, "free_atom_moment_muB": {"rev-vdW-DF2": 1.0, "r²SCAN+rVV10": 1.0, "RPBE": 1.0}, "energies": {"barrier_from_above_eV": {"rev-vdW-DF2": 4.38, "r²SCAN+rVV10": 4.73, "RPBE": 4.41}, "binding_energy_eV": {"rev-vdW-DF2": 3.59, "r²SCAN+rVV10": 3.52, "RPBE": 3.26}, "top_over_the_free_atom_eV": {"rev-vdW-DF2": 0.79, "r²SCAN+rVV10": 1.21, "RPBE": 1.15}, "deepest_minimum_over_the_solid_metal_eV": {"rev-vdW-DF2": -2.03}, "top_over_the_solid_metal_eV": {"rev-vdW-DF2": 2.35}}, "agreement": {"barrier_from_above": "The 3 functionals span 0.35 eV (8% of rev-vdW-DF2's value), and agree on the sign.", "binding_energy": "The 3 functionals span 0.33 eV (9% of rev-vdW-DF2's value), and agree on the sign.", "top_over_the_free_atom": "The 3 functionals span 0.42 eV (53% of rev-vdW-DF2's value), and agree on the sign."}, "rates": {"about": "log₁₀ of the passages a second of an atom at the upper landing, by Arrhenius's law with an assumed, and not calculated, attempt frequency of 10¹³ per second. It leaves out getting away on the far side, and the atom's leaving by easier ways.", "at_100_C": {"rev-vdW-DF2": -46.2, "r²SCAN+rVV10": -50.9, "RPBE": -46.6, "spread_in_decades": 4.7}, "at_400_C": {"rev-vdW-DF2": -19.8, "r²SCAN+rVV10": -22.4, "RPBE": -20.0, "spread_in_decades": 2.6}}, "landing_from_above": {"height_A": 3.03, "nearest_neighbours_A": {"S": [2.41, 2.41, 2.42], "Ta": [3.06]}, "guest_hirshfeld_moment_muB": 0.0, "guest_bader_charge_e": 0.9, "largest_move_of_a_sheet_atom_A": 0.06, "cell_moment_muB": {"rev-vdW-DF2": 0.0, "r²SCAN+rVV10": 0.38, "RPBE": 0.0}, "work_function_of_the_upper_face_eV": 5.4}, "top_of_the_path": {"height_A": 0.0, "nearest_neighbours_A": {"Ta": [2.25, 2.25, 2.25], "S": [2.4, 2.4, 2.4, 2.4, 2.42, 2.42]}, "guest_hirshfeld_moment_muB": 0.0, "guest_bader_charge_e": 0.79, "largest_move_of_a_sheet_atom_A": 0.34, "cell_moment_muB": {"rev-vdW-DF2": 0.0, "r²SCAN+rVV10": 0.63, "RPBE": 0.0}, "work_function_of_the_upper_face_eV": 6.06, "energy_of_bending_the_sheet_alone_eV": 1.5}, "path": {"about": "From above to below, in rev-vdW-DF2, without the finer mesh. Energies count from the landing from above, and the images' include the smearing's entropy.", "steps": [{"minimum_eV": 0.0, "height_A": 3.03, "nearest_neighbours_A": {"S": [2.41, 2.41, 2.42], "Ta": [3.06]}}, {"hop": "not climbed, as it looked far lower than the highest"}, {"minimum_eV": 0.08, "height_A": 2.96, "nearest_neighbours_A": {"S": [2.38, 2.39, 2.4]}}, {"hop": "climbed", "top_eV": 4.4, "images_height_A": [2.96, 2.24, 1.5, 0.77, 0.0, -0.77, -1.5, -2.24, -2.96], "images_eV": [0.09, 0.58, 2.06, 3.83, 4.41, 3.83, 2.07, 0.58, 0.09], "images_cell_moment_muB": [0, 0, 0, 0, 0, 0, 0, 0, 0]}, {"minimum_eV": 0.08, "height_A": -2.96, "nearest_neighbours_A": {"S": [2.38, 2.39, 2.4]}}, {"hop": "not climbed, as it looked far lower than the highest"}, {"minimum_eV": 0.0, "height_A": -3.03, "nearest_neighbours_A": {"S": [2.41, 2.41, 2.42], "Ta": [3.06]}}], "higher_paths_tops_eV": [4.67, 4.67]}, "structures": {"about": "Cartesian positions in Å, from rev-vdW-DF2, of the guest and of 24 of the sheet's atoms about its way.", "cell": [[13.302, 0.0, 0.0], [-6.651, 11.52, 0.0], [0.0, 0.0, 17.0]], "empty": ["Ta 0.00 1.92 0.00", "S 1.66 0.96 1.57", "S 1.66 0.96 -1.57", "Ta -1.66 4.79 0.00", "S 0.00 3.84 1.57", "S 0.00 3.84 -1.57", "Ta 1.66 -0.96 0.00", "S 3.32 -1.92 1.56", "S 3.32 -1.92 -1.56", "Ta 3.31 1.92 0.00", "S 4.99 0.96 -1.55", "Ta 1.65 4.79 0.00", "Ta -3.32 -3.83 0.00", "Ta -4.98 -0.96 0.00", "S -3.33 -1.92 1.57", "S -3.33 -1.92 -1.57", "Ta -3.33 1.92 0.00", "S -1.66 0.96 1.57", "S -1.66 0.96 -1.57", "Ta -0.01 -3.83 0.00", "S 1.66 -4.80 -1.55", "Ta -1.67 -0.96 0.00", "S 0.00 -1.92 1.57", "S 0.00 -1.92 -1.57"], "landing_from_above": ["Li 1.67 -0.95 3.00", "Ta -0.04 1.92 -0.01", "S 1.67 0.96 1.55", "S 1.67 0.98 -1.55", "Ta -1.67 4.79 0.00", "S 0.01 3.84 1.56", "S 0.01 3.85 -1.56", "Ta 1.66 -0.97 -0.05", "S 3.33 -1.92 1.55", "S 3.35 -1.93 -1.55", "Ta 3.37 1.93 -0.01", "S 4.99 0.96 -1.58", "Ta 1.67 4.82 0.00", "Ta -3.36 -3.85 0.00", "Ta -5.01 -0.97 0.00", "S -3.32 -1.92 1.56", "S -3.32 -1.92 -1.56", "Ta -3.30 1.92 0.01", "S -1.66 0.96 1.59", "S -1.67 0.96 -1.58", "Ta 0.02 -3.86 -0.01", "S 1.66 -4.81 -1.58", "Ta -1.67 -0.93 -0.01", "S 0.00 -1.92 1.56", "S -0.02 -1.93 -1.56"], "top_of_the_path": ["Li 0.00 0.00 0.00", "Ta -0.01 2.25 0.00", "S 1.62 0.94 1.51", "S 1.62 0.94 -1.51", "Ta -1.68 4.86 0.00", "S -0.01 3.96 1.64", "S -0.01 3.96 -1.64", "Ta 1.95 -1.13 0.00", "S 3.42 -1.98 1.64", "S 3.42 -1.98 -1.64", "Ta 3.36 1.93 0.00", "S 5.00 0.95 -1.55", "Ta 1.67 4.84 0.00", "Ta -3.36 -3.86 0.00", "Ta -5.05 -0.97 0.00", "S -3.43 -1.97 1.64", "S -3.43 -1.97 -1.64", "Ta -3.38 1.95 0.00", "S -1.63 0.94 1.51", "S -1.63 0.94 -1.51", "Ta 0.01 -3.87 0.00", "S 1.67 -4.80 -1.55", "Ta -1.95 -1.12 0.00", "S -0.01 -1.87 1.51", "S -0.01 -1.87 -1.51"]}, "run_times": ["relaxation with rev-vdW-DF2 in our DFT code (3 atoms): 9 s on 8 vCPUs (AMD EPYC).", "starting structures, relaxed by the learned potential PET-MAD-S 1.6 (48 atoms): 29 s on 4 vCPUs (AMD EPYC).", "rev-vdW-DF2 relaxations in our DFT code, with searches for lower electronic states, 10 runs (48 to 49 atoms): 63 to 171 s each on 16 vCPUs (AMD EPYC, Intel Xeon).", "a search for resting places and paths, by the learned potential PET-MAD-S 1.6 (49 atoms): 540 s on 8 vCPUs (AMD EPYC).", "rev-vdW-DF2 climbing elastic band in our DFT code, with a search for lower electronic states at its top, 3 runs (49 atoms): 364 to 400 s each on 16 vCPUs (AMD EPYC, Intel Xeon).", "single points in our DFT code, with searches for lower electronic states, by rev-vdW-DF2, r²SCAN+rVV10, RPBE, 5 runs (1 to 49 atoms): 37 to 1,538 s each on 16 vCPUs (AMD EPYC, Intel Xeon 6975P-C).", "single points in our DFT code, with searches for lower electronic states, by rev-vdW-DF2 (48 atoms): 125 s on 16 vCPUs (AMD EPYC).", "rev-vdW-DF2 relaxation of the solid metal in our DFT code (1 atoms): 13 s on 8 vCPUs (Intel Xeon)."]}